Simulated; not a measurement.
{"formula": "Pd2ZrSn", "space_group": "Fm-3m", "property": "surface energy and work function", "of": {"face": "(1 1 1)", "termination": "half a plane of Sn, with Pd at 0.95 Å beneath it as cut"}, "method": {"name": "r²SCAN on a slab", "program": "dft", "known_error": "In our r²SCAN tests, work functions were 0.2 eV too low on average and up to 0.7 (37 faces of 16 crystals), and five elements' mean surface energies within 21% of measurement; compounds' are untested."}, "notes": ["The surface stress is rough: in our test on one face of a metal, it went from 0.8 to 1.9 N/m with the mesh and the thickness.", "The cut leaves half of one plane on each side, and a face that ends in a whole plane can have very different values.", "The cut breaks 21.3 Pd–Sn (2.85 Å), 15.9 Pd–Pd (3.30 Å), 15.9 Zr–Sn (3.30 Å) and 10.6 Pd–Zr (2.85 Å) bonds per nm², for the two new faces together.", "The slab is bare and stoichiometric. A learned potential (PET-OMat) chose its cut and starting positions, from which r²SCAN relaxed it, with its middle held. A reconstruction may have been missed, and no other thickness was tried.", "The values leave out spin–orbit coupling."], "structure": {"cell": {"a": 6.593}, "sites": [["Pd", "8c", 0.25, 0.25, 0.25], ["Zr", "4a", 0, 0, 0], ["Sn", "4b", 0.5, 0.5, 0.5]], "relaxed_in": "r²SCAN", "starting_structure": "a calculated one from the Materials Cloud three-dimensional crystals database, as copied in the data set Massive Atomic Diversity", "slab": {"atoms": 32, "thickness_A": 15.2, "surface_cell": {"a": 4.66, "b": 8.07, "gamma": 90.0}}}, "values": {"surface_energy_J_per_m2": 1.43, "work_function_eV": 4.7, "tensile_surface_stress_averaged_over_directions_N_per_m": 1.6, "outer_atoms_move_out_from_slab_middle_A": {"Sn": -0.24}}, "ground_state": {"method": "r²SCAN", "program": "dft", "energy_above_hull_meV_per_atom": 47, "magnetic_order": "none"}, "notes_on_the_results": {"notes": ["Another cut of this face gives 1.49 J/m², as the mean of its two sides."]}, "run_times": {"this_property": ["The learned potential PET-OMat, first guess at the structure, which DFT may not use (4 atoms): 10 s on 4 vCPUs (AMD EPYC).", "The learned potential PET-OMat, screening and relaxations of candidate slabs, 3 runs (at most 112 atoms): from 31 s (1 face) to 85 s (8 faces) on 16 vCPUs (AMD EPYC), summing to 2.6 min.", "r²SCAN relaxation in a fixed cell, 5 runs (cell with vacuum): from 20 s (16 atoms, 64 k-points, 6 steps) to 52 s (32 atoms, 40 k-points, 5 steps) on 16 vCPUs (AMD EPYC), summing to 3.2 min.", "r²SCAN single point, 6 runs: from 23 s (16 atoms, 144 k-points, cell with vacuum) to 57 s (8 atoms, 1,512 k-points) on 16 vCPUs (AMD EPYC), summing to 4.1 min.", "r²SCAN single point, 3 runs (4 atoms): from 32 s (2,592 k-points) to 62 s (3,024 k-points) on 4 vCPUs (AMD EPYC), summing to 2.2 min.", "Together these used 2.8 vCPU-hours.", "These runs were for 5 cuts of its faces together."]}}